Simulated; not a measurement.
{"formula": "Mn(C4H4N2)2(SeCN)2", "space_group": "C2/m", "property": "electric field gradients and quadrupole couplings", "method": {"name": "r²SCAN+rVV10", "program": "dft", "known_error": "In our tests on 74 crystals, none a known magnet or with a U, 83 quadrupole couplings lay typically 10% from the measured ones, but small ones can be far off, and in four salts with nearly degenerate d orbitals Fe's Mössbauer splittings were mostly 1.6 to 3 times too large."}, "notes": ["The gradients are for atoms at rest. Vzz is the tensor's principal value of largest size. A coupling is the size of eQVzz/h, for the isotope's tabulated quadrupole moment Q (Stone, IAEA, INDC(NDS)-0833, 2021). A site's number counts its element's sites in the structure's order.", "The gradients are those of the magnetic state, whose order, uneven filling of the orbitals or slight distortion can give a site a gradient or an asymmetry that the structure's symmetry forbids. Where it makes a site's atoms differ, the largest is given. An NQR line leaves out the hyperfine field of that order, which would split it.", "Our tests had no ²H, and no ¹⁴N in a molecule. Where water or a CH₃, NH₃ or NH₄ group turns, a measured coupling is an average, and can be far smaller.", "The remaining notes are on the crystal's structure and ground state.", "Without a U, the gap in r²SCAN+rVV10 of a compound with moments on an open d shell can be several times too narrow.", "r²SCAN+rVV10 can choose the wrong magnetic order, or give one to a crystal that really has none."], "structure": {"cell": {"a": 10.308, "b": 10.465, "c": 6.937, "beta": 116.27}, "sites": [["Mn", "2a", 0, 0, 0], ["C", "4i", 0.2017, 0, 0.5041], ["C", "8j", 0.1186, 0.2329, 0.839], ["C", "8j", 0.2113, 0.3257, 0.829], ["N", "4i", 0.0956, 0, 0.3402], ["N", "8j", 0.157, 0.1568, 0.01], ["H", "8j", 0.0119, 0.2187, 0.7079], ["H", "8j", 0.1785, 0.3861, 0.6883], ["Se", "4i", 0.3677, 0, 0.7403]], "relaxed_in": "r²SCAN+rVV10", "starting_structure": "a measured one from the Crystallography Open Database"}, "values": {"sites": {"Mn": {"Vzz_1e21_V_per_m2": -3.54, "asymmetry": 0.25, "Vzz_axis": "towards a neighbouring N", "isotope": "55Mn", "quadrupole_coupling_size_MHz": 28.2, "highest_NQR_line_MHz": 8.37}, "C1": {"Vzz_1e21_V_per_m2": -3.59, "asymmetry": 0.0}, "C2": {"Vzz_1e21_V_per_m2": 3.21, "asymmetry": 0.73}, "C3": {"Vzz_1e21_V_per_m2": 3.13, "asymmetry": 0.74}, "N1": {"Vzz_1e21_V_per_m2": -3.65, "asymmetry": 0.02, "isotope": "14N", "quadrupole_coupling_size_MHz": 1.81, "highest_NQR_line_MHz": 1.36}, "N2": {"Vzz_1e21_V_per_m2": -8.33, "asymmetry": 0.42, "isotope": "14N", "quadrupole_coupling_size_MHz": 4.12, "highest_NQR_line_MHz": 3.52}, "H1": {"Vzz_1e21_V_per_m2": 2.79, "asymmetry": 0.09, "isotope": "2H", "quadrupole_coupling_size_MHz": 0.193, "highest_NQR_line_MHz": 0.149}, "H2": {"Vzz_1e21_V_per_m2": 2.76, "asymmetry": 0.08, "isotope": "2H", "quadrupole_coupling_size_MHz": 0.191, "highest_NQR_line_MHz": 0.147}, "Se": {"Vzz_1e21_V_per_m2": 54.4, "asymmetry": 0.01}}}, "ground_state": {"method": "r²SCAN+rVV10", "program": "dft", "energy_above_hull_meV_per_atom": 265, "magnetic_order": "antiferromagnetic"}, "notes_on_the_results": {"notes": ["By Löwdin's projections, Mn's d orbitals hold 5.21 electrons, and dxy + dx²−y² − (dxz + dyz)/2 − dz² is −0.01, with z along the axis of Vzz. These counts move charge from anions to cations, so they compare only between sites with like neighbours, and to about 0.03 electron. A positive imbalance makes Vzz more positive, but uneven p orbitals, which aren't counted, often outweigh it.", "The remaining notes are on the crystal's structure and ground state.", "Its volume ends 5% smaller than in the measured structure from which it began. The calculation leaves out thermal and zero-point expansion."]}, "run_times": {"this_property": ["r²SCAN+rVV10 single point with electric field gradients (54 atoms, 60 k-points, spin-polarised): 50 s on 16 vCPUs (AMD EPYC).", "r²SCAN+rVV10 single point (54 atoms, 60 k-points, spin-polarised): 67 s on 16 vCPUs (AMD EPYC).", "Together these used 31 vCPU-minutes."]}}